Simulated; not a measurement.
{"formula": "Sr4Co3C5", "space_group": "P-1", "property": "band gap and magnetic moments under pressure", "method": {"name": "r²SCAN, from cells of slightly less and more volume with the shape and atoms relaxed, at 0 K", "program": "dft", "known_error": "In our tests of r²SCAN on nine mostly stiff crystals without moments, the gap's dE/d ln V was on average 1.0 eV from the measured one and its dE/dP 7 meV per GPa, though a soft crystal's error per GPa can be many times that, and those tests say nothing of a magnet's slopes."}, "notes": ["The remaining notes are on the crystal's structure and ground state.", "r²SCAN puts the magnetic metals Cr, Fe and Co too low in energy beside many of their compounds, so one that has been made can seem unstable, most of all where that element is among its competing phases.", "r²SCAN can choose the wrong magnetic order, or give one to a crystal that really has none."], "caution": "Some of these results are doubtful; see the notes after them.", "structure": {"cell": {"a": 3.86, "b": 5.971, "c": 10.243, "alpha": 99.72, "beta": 99.04, "gamma": 107.83}, "sites": [["Sr", "2i", 0.3126, 0.2027, 0.4004], ["Sr", "2i", 0.4331, 0.6702, 0.1616], ["Co", "1a", 0, 0, 0], ["Co", "2i", 0.2615, 0.7721, 0.8425], ["C", "1d", 0.5, 0, 0], ["C", "2i", 0.0507, 0.7051, 0.3846], ["C", "2i", 0.0901, 0.5055, 0.699]], "relaxed_in": "r²SCAN", "starting_structure": "a calculated one, made by putting other elements into a structure from the Materials Project or the Crystallography Open Database and relaxing it with the learned potential PET-OMat"}, "values": {"gap_slope_with_pressure_meV_per_GPa": -9.7, "gap_slope_with_log_volume_eV": 0.67, "least_direct_gap_slope_with_log_volume_eV": 1.12, "log_moment_slope_with_log_volume": 1.13, "hydrostatic_bulk_modulus_GPa": 68.9}, "ground_state": {"method": "r²SCAN", "program": "dft", "energy_above_hull_meV_per_atom": 57, "band_gap_eV": 0.27, "magnetic_order": "antiferromagnetic"}, "notes_on_the_results": {"notes": ["With 1% less and more volume (steps of 0.01 in ln V), and the shape and atoms relaxed, in the same magnetic order, the pressure changes by +0.70 and −0.67 GPa, which is a bulk modulus of 68.9 GPa. Each 1% of volume changes a by 0.36%, b by 0.29% and c by 0.37%, and the angles too.", "The r²SCAN gap changes by −7 meV when squeezed and by +7 meV when stretched, so dE/d ln V is 0.67 eV and dE/dP is −9.7 meV per GPa.", "The least direct gap changes by −11 meV when squeezed and by +11 meV when stretched, so its dE/d ln V is 1.12 eV and its dE/dP is −16.3 meV per GPa.", "The integral of the spin density's size, which is 0.45 μB per atom, changes by −1.14% when squeezed and by +1.12% when stretched, so d ln m/d ln V is 1.13.", "A slope of under 1 eV in the volume is within the method's error, so even its sign is unsure.", "The remaining notes are on the crystal's structure and ground state.", "The crystal's relaxation began in space group C2/m with 12 atoms in the primitive cell, and didn't keep that symmetry.", "Against the structure on which the magnetic orders were first compared, the lowest one's relaxation strains the crystal by up to 2.2% and shifts atoms by up to 0.18 Å.", "Calculated moments can open a gap as narrow as this crystal's in one that is really a metal, as r²SCAN's do in TaSe₂, though a real gap may also be wider."]}, "run_times": {"this_property": ["r²SCAN relaxation in a fixed cell, 9 runs (24 atoms, 112 k-points, spin-polarised): from 47 s (2 steps) to 5.0 min (5 steps) on 16 vCPUs, summing to 20 min.", "r²SCAN single point with band energies, 3 runs (24 atoms, 112 k-points, bands at 219 k-points, spin-polarised): 44 s to 1.7 min each on 16 vCPUs, summing to 3.2 min.", "Together these used 6.3 vCPU-hours."]}}